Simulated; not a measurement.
{"formula": "Rh2MnIn", "space_group": "Fm-3m", "property": "plasma frequency and Fermi velocity", "method": {"name": "r²SCAN", "program": "The DFT code and BoltzTraP2 26.3.1", "known_error": "In our tests on 28 metals, its plasma frequencies missed the measured ones by 13% in the median and were mostly too high, most of all in the magnets Fe and FeSn, at 1.7 and 2.6 times the measured."}, "notes": ["BoltzTraP2 interpolated the bands from 264 irreducible k-points. The sums over the Fermi surface are at 300 K, without spin–orbit coupling, averaged over magnetic domains. The plasma frequency is Drude's, unscreened. All electrons are taken to have one mean free path λ, which isn't calculated. Correlations that make electrons heavier are left out.", "These are the figures of the magnetic order that is given, and can change much with that order.", "The remaining notes are on the crystal's structure and ground state.", "r²SCAN can give a metal moments that are too large, or that the real one lacks, and can choose the wrong order."], "caution": "The crystal's structure or ground state is in some doubt; see the notes after the results.", "values": {"plasma_frequency_eV": 3.65, "rms_fermi_velocity_1e5_m_per_s": 4.96, "resistivity_times_mean_free_path_1e-16_ohm_m2": 19.9}, "structure": {"cell": {"a": 6.252}, "sites": [["Rh", "8c", 0.25, 0.25, 0.25], ["Mn", "4a", 0, 0, 0], ["In", "4b", 0.5, 0.5, 0.5]], "relaxed_in": "r²SCAN", "starting_structure": "a calculated one from the Open Quantum Materials Database"}, "ground_state": {"method": "r²SCAN", "program": "dft", "energy_above_hull_meV_per_atom": 0, "magnetic_order": "antiferromagnetic"}, "notes_on_the_results": {"notes": ["On their own k-mesh, these sums have 0.32 states per eV and atom at the Fermi level.", "The remaining notes are on the crystal's structure and ground state.", "In its magnetic order, a distortion shifts atoms by up to 0.02 Å, which is averaged out in the structure that is given."]}, "run_times": {"this_property": ["r²SCAN single point with band energies, 5 runs (16 atoms, 1,024 k-points, spin-polarised): from 41 s (bands at 48 k-points) to 94 s (bands at 320 k-points) on 16 vCPUs (AMD EPYC), summing to 5.8 min.", "BoltzTraP2, band interpolation and Boltzmann transport, 3 runs (16 atoms, 16 bands): from 5 s (48 irreducible k-points) to 6 s (264 irreducible k-points) on 4 vCPUs (Intel Xeon), summing to 16 s.", "Together these used 94 vCPU-minutes."]}}